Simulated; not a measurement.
{"formula": "Th3BSe2", "space_group": "C2/m", "property": "Bader charges", "method": {"name": "r²SCAN+rVV10, with Bader's analysis of the density", "program": "our DFT code", "known_error": "In our tests on over 100 crystals, our DFT code's and VASP's mean charges of an element differed by 0.01 e in the median, and by about 0.3 e at most, in perchlorates, where our DFT code's match a calculation with all the electrons."}, "notes": ["Sites are numbered by element in the order of the structure's list, and are given only where an element's atoms differ by 0.05 e or more.", "A Bader charge is not an oxidation state: in a salt it's usually smaller, and in an alloy it also counts how the atoms share the space.", "Our own script averages the atoms' charges, and gives any maximum of the density on a bond between two like atoms of a non-metal or metalloid to those atoms.", "Electrons between the atoms, as in an electride, count as an atom's unless the density has a maximum there.", "The values leave out spin–orbit coupling."], "structure": {"cell": {"a": 7.086, "b": 12.287, "c": 7.306, "beta": 108.9}, "sites": [["Th", "4i", 0.286, 0, 0.7863], ["Th", "8j", 0.2493, 0.3211, 0.784], ["B", "4g", 0, 0.333, 0], ["Se", "2a", 0, 0, 0], ["Se", "2d", 0, 0.5, 0.5], ["Se", "4h", 0, 0.16, 0.5]], "relaxed_in": "r²SCAN+rVV10", "starting_structure": "a calculated one from the Alexandria database"}, "values": {"mean_charges_e": {"Th": 1.7, "B": -2.22, "Se": -1.45}, "charges_of_unlike_sites_e": {"Se1": -1.52, "Se2": -1.42, "Se3": -1.42}, "mean_basin_volumes_Å3": {"Th": 23.9, "B": 20.9, "Se": 28.9}}, "ground_state": {"method": "r²SCAN+rVV10", "program": "our DFT code", "energy_above_hull_meV_per_atom": 0, "magnetic_order": "none"}, "run_times": {"this_property": ["Our DFT code, r²SCAN+rVV10 single point with Bader charges (12 atoms, 288 k-points): 11 s on 16 vCPUs (AMD EPYC)."]}}